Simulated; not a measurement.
{"formula": "YTi2Pt9", "space_group": "P4/mmm", "property": "plasma frequency and Fermi velocity", "method": {"name": "r²SCAN", "program": "The DFT code and BoltzTraP2 26.3.1", "known_error": "In our tests on 28 metals, its plasma frequencies missed the measured ones by 13% in the median and were mostly too high, most of all in the magnets Fe and FeSn, at 1.7 and 2.6 times the measured."}, "notes": ["BoltzTraP2 interpolated the bands from 270 irreducible k-points. The sums over the Fermi surface are at 300 K, without spin–orbit coupling. The plasma frequency is Drude's, unscreened. All electrons are taken to have one mean free path λ, which isn't calculated. Correlations that make electrons heavier are left out."], "values": {"plasma_frequency_eV": 2.76, "rms_fermi_velocity_1e5_m_per_s": 3.84, "resistivity_times_mean_free_path_1e-16_ohm_m2": 27.6, "lowest_plasma_frequency_eV": 2.41, "highest_plasma_frequency_eV": 2.92, "resistivity_times_mean_free_path_along_best_axis_1e-16_ohm_m2": 25.3, "resistivity_times_mean_free_path_along_worst_axis_1e-16_ohm_m2": 33.7}, "structure": {"cell": {"a": 3.981, "c": 11.928}, "sites": [["Y", "1a", 0, 0, 0], ["Ti", "2g", 0, 0, 0.3353], ["Pt", "1c", 0.5, 0.5, 0], ["Pt", "2e", 0, 0.5, 0.5], ["Pt", "2h", 0.5, 0.5, 0.34], ["Pt", "4i", 0, 0.5, 0.1809]], "relaxed_in": "r²SCAN", "starting_structure": "a calculated one from the Alexandria database"}, "ground_state": {"method": "r²SCAN", "program": "dft", "energy_above_hull_meV_per_atom": 0, "magnetic_order": "none"}, "notes_on_the_results": {"notes": ["The plasma frequency is 2.92 eV in the ab plane and 2.41 along c, with a root mean square of 2.76. On their own k-mesh, these sums have 0.31 states per eV and atom at the Fermi level.", "The resistivity times λ is 25.3 × 10⁻¹⁶ Ω m² in the ab plane and 33.7 along c, with a harmonic mean of 27.6."]}, "run_times": {"this_property": ["r²SCAN single point with band energies (12 atoms, 256 k-points, bands at 50 k-points): 27 s on 4 vCPUs (AMD EPYC).", "r²SCAN single point with band energies, 4 runs (12 atoms, 256 k-points): from 10 s (bands at 126 k-points) to 25 s (bands at 320 k-points) on 16 vCPUs (AMD EPYC), summing to 73 s.", "BoltzTraP2, band interpolation and Boltzmann transport, 3 runs (12 atoms, 9 bands): from 4 s (50 irreducible k-points) to 6 s (270 irreducible k-points) on 4 vCPUs (AMD EPYC), summing to 14 s.", "Together these used 22 vCPU-minutes."]}}